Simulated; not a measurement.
{"formula": "TaNb6Ir", "space_group": "Cmmm", "property": "plasma frequency and Fermi velocity", "method": {"name": "r²SCAN", "program": "The DFT code and BoltzTraP2 26.3.1", "known_error": "In our tests on 28 metals, its plasma frequencies missed the measured ones by 13% in the median and were mostly too high, most of all in the magnets Fe and FeSn, at 1.7 and 2.6 times the measured."}, "notes": ["BoltzTraP2 interpolated the bands from 1658 irreducible k-points. The sums over the Fermi surface are at 300 K, without spin–orbit coupling. The plasma frequency is Drude's, unscreened. All electrons are taken to have one mean free path λ, which isn't calculated. Correlations that make electrons heavier are left out."], "values": {"plasma_frequency_eV": 6.0, "rms_fermi_velocity_1e5_m_per_s": 5.73, "resistivity_times_mean_free_path_1e-16_ohm_m2": 8.46, "lowest_plasma_frequency_eV": 5.27, "highest_plasma_frequency_eV": 6.8, "resistivity_times_mean_free_path_along_best_axis_1e-16_ohm_m2": 6.82, "resistivity_times_mean_free_path_along_worst_axis_1e-16_ohm_m2": 10.9}, "structure": {"cell": {"a": 6.551, "b": 9.199, "c": 4.602}, "sites": [["Ta", "2a", 0, 0, 0], ["Nb", "4e", 0.25, 0.25, 0], ["Nb", "4h", 0.2527, 0, 0.5], ["Nb", "4j", 0, 0.2483, 0.5], ["Ir", "2b", 0.5, 0, 0]], "relaxed_in": "r²SCAN", "starting_structure": "a calculated one from the Alexandria database"}, "ground_state": {"method": "r²SCAN", "program": "dft", "energy_above_hull_meV_per_atom": 29, "magnetic_order": "none"}, "notes_on_the_results": {"notes": ["The plasma frequency is 6.80 eV along a, 5.83 along b and 5.27 along c, with a root mean square of 6.00. On their own k-mesh, these sums have 0.73 states per eV and atom at the Fermi level.", "The resistivity times λ is 6.82 × 10⁻¹⁶ Ω m² along a, 8.59 along b and 10.9 along c, with a harmonic mean of 8.46."]}, "run_times": {"this_property": ["r²SCAN single point with band energies (8 atoms, 288 k-points, bands at 96 k-points): 18 s on 4 vCPUs (AMD EPYC).", "r²SCAN single point with band energies, 7 runs (8 atoms, 288 k-points): from 9 s (bands at 244 k-points) to 18 s (bands at 829 k-points) on 16 vCPUs (AMD EPYC), summing to 94 s.", "BoltzTraP2, band interpolation and Boltzmann transport, 4 runs (8 atoms, 8 bands): from 8 s (96 irreducible k-points) to 21 s (1,658 irreducible k-points) on 4 vCPUs (AMD EPYC), summing to 48 s.", "Together these used 29 vCPU-minutes."]}}